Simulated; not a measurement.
{"formula": "Nb5Ga", "space_group": "Cmmm", "property": "plasma frequency and Fermi velocity", "method": {"name": "r²SCAN", "program": "The DFT code and BoltzTraP2 26.3.1", "known_error": "In our tests on 28 metals, its plasma frequencies missed the measured ones by 13% in the median and were mostly too high, most of all in the magnets Fe and FeSn, at 1.7 and 2.6 times the measured."}, "notes": ["BoltzTraP2 interpolated the bands from 2194 irreducible k-points. The sums over the Fermi surface are at 300 K, without spin–orbit coupling. The plasma frequency is Drude's, unscreened. All electrons are taken to have one mean free path λ, which isn't calculated. Correlations that make electrons heavier are left out."], "structure": {"cell": {"a": 4.469, "b": 13.619, "c": 3.446}, "sites": [["Nb", "2a", 0, 0, 0], ["Nb", "4i", 0, 0.3315, 0], ["Nb", "4j", 0, 0.1601, 0.5], ["Ga", "2c", 0.5, 0, 0.5]], "relaxed_in": "r²SCAN", "starting_structure": "a calculated one from the Alexandria database"}, "values": {"plasma_frequency_eV": 4.59, "rms_fermi_velocity_1e5_m_per_s": 4.02, "resistivity_times_mean_free_path_1e-16_ohm_m2": 10.2, "lowest_plasma_frequency_eV": 3.7, "highest_plasma_frequency_eV": 5.71, "resistivity_times_mean_free_path_along_best_axis_1e-16_ohm_m2": 6.81, "resistivity_times_mean_free_path_along_worst_axis_1e-16_ohm_m2": 15.1}, "ground_state": {"method": "r²SCAN", "program": "dft", "energy_above_hull_meV_per_atom": 38, "magnetic_order": "none"}, "notes_on_the_results": {"notes": ["The plasma frequency is 5.71 eV along c, 4.10 along b and 3.70 along a, with a root mean square of 4.59. On their own k-mesh, these sums have 0.87 states per eV and atom at the Fermi level.", "The resistivity times λ is 6.81 × 10⁻¹⁶ Ω m² along c, 12.3 along b and 15.1 along a, with a harmonic mean of 10.2."]}, "run_times": {"this_property": ["r²SCAN single point with band energies (6 atoms, 384 k-points, bands at 132 k-points): 13 s on 4 vCPUs (AMD EPYC).", "r²SCAN single point with band energies, 6 runs (6 atoms, 384 k-points): from 7 s (bands at 320 k-points) to 41 s (bands at 2,194 k-points) on 16 vCPUs (AMD EPYC), summing to 89 s.", "BoltzTraP2, band interpolation and Boltzmann transport, 4 runs (6 atoms, 6 bands): from 4 s (132 irreducible k-points) to 30 s (2,194 irreducible k-points) on 4 vCPUs (AMD EPYC), summing to 48 s.", "Together these used 28 vCPU-minutes."]}}